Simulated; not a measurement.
{"formula": "TiNI", "space_group": "Pmmn", "property": "point defect", "of": {"defect": "O on N's site"}, "method": {"name": "HSE06 supercell at one k-point, with the atoms held where r²SCAN+rVV10 left them after a search in PBEsol, and corrected for its size", "program": "VASP 6.6.1, with our DFT code for the band gap and the permittivities, and pydefect 0.10.1 for the correction", "known_error": "Twenty donors' levels were 0.13 eV from measured ones on average, but the eight deeper than 0.1 eV were 0.3 off and the worst 1.2; those tests had no host whose gap r²SCAN closes."}, "notes": ["A shallow level's depth isn't the hybrid's own, since the model takes its mass and permittivity from the study in r²SCAN."], "caution": "Some of these results are doubtful; see the notes after them.", "values": {"host_band_gap_eV": 0.55, "stable_charges": [1, 0], "transition_levels": [{"charges": "+1/0", "above_valence_band_eV": 0.55, "below_conduction_band_eV": 0.0, "kind": "shallow donor"}]}, "structure": {"origin_choice": 2, "cell": {"a": 3.521, "b": 3.928, "c": 9.026}, "sites": [["Ti", "2a", 0.25, 0.25, 0.0777], ["N", "2b", 0.25, 0.75, 0.0342], ["I", "2b", 0.25, 0.75, 0.6796]], "relaxed_in": "r²SCAN+rVV10", "starting_structure": "a measured one from the Crystallography Open Database"}, "ground_state": {"method": "r²SCAN+rVV10", "program": "our DFT code", "energy_above_hull_meV_per_atom": 0, "magnetic_order": "none"}, "notes_on_the_results": {"notes": ["Charges from +1 to −1 were calculated, in a supercell of 48 atoms whose images lie 10.6 Å apart. There, at one mean-value k-point, away from Γ, VASP relaxed ten defect structures with PBEsol, and then, with r²SCAN+rVV10, the best at each charge that the defect held. A relaxation stops, often at its first step in the second functional, once it is predicted to gain under 4 meV more in the first or 8 meV in the second, and that gain is counted. One that runs out of steps may have up to 50 meV left. The size correction (after Kumagai and Oba) uses a static permittivity of 7 to 73 by axis, from our DFT code's perturbation theory with r²SCAN. That functional gives this crystal a direct gap of only 0.07 eV, so the permittivity is a rough one, from a coarse k-mesh that avoids the points of high symmetry.", "VASP then ran HSE06 on two of the defect's structures and on the perfect cell, with the atoms held. Those are the states that were stable in r²SCAN or might become so, and the hybrid hasn't tested any other charge. The valence-band top is the perfect cell's highest level, moved by r²SCAN's step from its k-point to the true top, and the gap of 0.5 eV is HSE06's by our DFT code. Spin–orbit coupling is left out, and may narrow that gap by up to a few tenths of an eV.", "As the Fermi level rises through the gap, the defect's charge goes from +1 to 0. (+1/0) is shallow: no deeper state of its electron was found, and a hydrogen-like model with a calculated band mass of 0.31 free-electron masses binds it by under 0.01 eV. No negative state was found to be stable in the gap.", "Counting from the valence-band top, the study from r²SCAN+rVV10's energies, in the same gap, has (+1/0) shallow, under 0.01 eV from the conduction-band bottom by a hydrogen-like model.", "At a charge of +1, it has 4 Ti at 2.08 Å, where N had 4 Ti at 2.00 to 2.03 Å.", "In HSE06 some of the charge is in a band at a charge of 0, so that state is left out.", "At a charge of −1 the extra electrons spread widely from each of the search's usual starting structures that settled in PBEsol, whose conduction band lies too low. So four distorted starting structures were relaxed again at a k-point where that band lies 0.65 eV higher. None gave a settled structure with those electrons localised in the gap. A DX centre isn't ruled out.", "These further numbers aren't settled. A state at a charge of 0 isn't counted, since some of the charge is in a band. If it is counted, then by HSE06's own states, at +1 and 0, (+1/0) lies 0.18 eV inside the conduction band. The energy of so spread an electron depends on the cell. At its one k-point, the perfect crystal's lowest empty level lies 0.50 eV above the conduction-band bottom, and the electron gains up to 0.13 eV by exchange with itself.", "With so narrow a gap in r²SCAN the bands are far from parabolic, so the band mass is rough, and so is a shallow level's depth. Only the nearest neighbours are listed, so longer bonds may be left out.", "The remaining notes are on the crystal's structure and ground state.", "In r²SCAN+rVV10, a gap as narrow as this crystal's is often half the real one, or less."]}, "run_times": {"this_property": ["Our DFT code, r²SCAN single point, 2 runs (6 atoms): 8 s (80 k-points) and 13 s (720 k-points) on 4 vCPUs (AMD EPYC).", "Our DFT code, r²SCAN single point with band energies (6 atoms, 336 k-points, bands at 303 k-points): 7 s on 16 vCPUs (AMD EPYC).", "Our DFT code, r²SCAN single point with band energies, 2 runs (6 atoms, 336 k-points): 9 s (bands at 4 k-points) and 14 s (bands at 15 k-points) on 4 vCPUs (AMD EPYC).", "Our DFT code, HSE06 single point with band energies, 2 runs (6 atoms, 120 k-points): 52 s (bands at 2 k-points) and 69 s (bands at 4 k-points) on 16 vCPUs (AMD EPYC).", "Our DFT code, HSE06 single point (6 atoms, 120 k-points): 35 s on 16 vCPUs (AMD EPYC).", "Our DFT code, r²SCAN single point with band energies (6 atoms, 160 k-points, bands at 4 k-points): 9 s on 4 vCPUs (AMD EPYC).", "Our DFT code, r²SCAN DFPT permittivity and Born charges with their ground state (6 atoms, 64 k-points): 3.2 min on 4 vCPUs (AMD EPYC).", "Our DFT code, r²SCAN DFPT Γ-point phonons with their ground state (6 atoms, 64 k-points): 6.9 min on 4 vCPUs (AMD EPYC).", "pydefect, finite-size charge corrections, 10 runs: 2 to 3 s each on 4 vCPUs (AMD EPYC), summing to 21 s.", "Its runs, timed or not, include those on the perfect crystal, and the semilocal search for the defect's structures."]}}